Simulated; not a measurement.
{"series": "Ions by the loss of OEt from MH(OEt), in the gas", "what_changes": "the central atom, M", "about": "These values are gathered from the members' own records, and the series may have further members that aren't given here. A pair of members is compared in the methods that have both. The methods disagree on it if two put it in opposite orders, each by more than any stated margin, and it's otherwise too close to tell if one is within that margin. Signs are counted likewise. A percentage is null where the mean size is within the margin. Agreement between methods doesn't show that they're right.", "quantities": [{"quantity": "the threshold at 0 K of dissociative attachment, with the electron on what is lost, in eV", "methods_and_checks": ["A threshold is the least energy that an electron has to bring for the parts at rest, with no barrier or resonance calculated, and a negative one means that the step gives out energy. Single points in PySCF, in a triple-zeta basis with diffuse functions (quadruple zeta for CCSD(T)), on ωB97X-D3(BJ) structures, with a shared spin–orbit shift and, unless the value is vertical, zero-point energy. A member may never have been made. Each ion has the lowest form that any start reached. Other isomers weren't searched for, and may lie lower. Thresholds of attachment aren't checked against measurements."], "members": [{"member": "e⁻ + MgH(OEt) → MgH + OEt⁻", "ωB97M-V": 2.59, "PBE0-D3(BJ)": 2.37, "r²SCAN-D4": 2.36, "B2GP-PLYP-D3(BJ)": 2.56, "CCSD(T)": 2.62}, {"member": "e⁻ + ZnH(OEt) → ZnH + OEt⁻", "ωB97M-V": 2.11, "PBE0-D3(BJ)": 2.01, "r²SCAN-D4": 2.01, "B2GP-PLYP-D3(BJ)": 2.14, "CCSD(T)": 2.28}, {"member": "e⁻ + BH(OEt) → BH + OEt⁻", "ωB97M-V": 3.44, "PBE0-D3(BJ)": 3.79, "r²SCAN-D4": 3.87, "B2GP-PLYP-D3(BJ)": 3.6, "CCSD(T)": 3.34}, {"member": "e⁻ + AlH(OEt) → AlH + OEt⁻", "ωB97M-V": 1.67, "PBE0-D3(BJ)": 1.9, "r²SCAN-D4": 2.04, "B2GP-PLYP-D3(BJ)": 1.89, "CCSD(T)": 1.78}, {"member": "e⁻ + GaH(OEt) → GaH + OEt⁻", "ωB97M-V": 0.64, "PBE0-D3(BJ)": 0.78, "r²SCAN-D4": 0.89, "B2GP-PLYP-D3(BJ)": 0.81, "CCSD(T)": 0.7}, {"member": "e⁻ + InH(OEt) → InH + OEt⁻", "ωB97M-V": 0.21, "PBE0-D3(BJ)": 0.27, "r²SCAN-D4": 0.37, "B2GP-PLYP-D3(BJ)": 0.24, "CCSD(T)": 0.18}, {"member": "e⁻ + SiH(OEt) → SiH + OEt⁻", "ωB97M-V": 3.1, "PBE0-D3(BJ)": 2.94, "r²SCAN-D4": 2.89, "B2GP-PLYP-D3(BJ)": 3.03, "CCSD(T)": 3.03}, {"member": "e⁻ + SH(OEt) → SH + OEt⁻", "ωB97M-V": 0.98, "PBE0-D3(BJ)": 0.93, "r²SCAN-D4": 0.8, "B2GP-PLYP-D3(BJ)": 0.87, "CCSD(T)": 0.89}, {"member": "e⁻ + SeH(OEt) → SeH + OEt⁻", "ωB97M-V": 0.52, "PBE0-D3(BJ)": 0.55, "r²SCAN-D4": 0.46, "B2GP-PLYP-D3(BJ)": 0.52, "CCSD(T)": 0.55}, {"member": "e⁻ + TeH(OEt) → TeH + OEt⁻", "ωB97M-V": 0.38, "PBE0-D3(BJ)": 0.4, "r²SCAN-D4": 0.32, "B2GP-PLYP-D3(BJ)": 0.42, "CCSD(T)": 0.44}], "agreement": {"margin": 0.05, "all methods": {"on_each_member's_sign": {"agree": 10, "disagree": 0}, "on_each_pair's_order": {"agree": 42, "disagree": 1, "too_close_to_tell": 2}}, "PBE0-D3(BJ) against ωB97M-V": {"on_each_member's_sign": {"agree": 10, "disagree": 0}, "on_each_pair's_order": {"agree": 45, "disagree": 0}, "mean_difference": 0.03, "mean_absolute_difference_as_percent_of_the_mean_size": 8.7, "mean_absolute_difference_in_changes_between_members_as_percent_of_their_mean_size": 14.8}, "r²SCAN-D4 against ωB97M-V": {"on_each_member's_sign": {"agree": 10, "disagree": 0}, "on_each_pair's_order": {"agree": 42, "disagree": 1, "too_close_to_tell": 2}, "mean_difference": 0.037, "mean_absolute_difference_as_percent_of_the_mean_size": 13.1, "mean_absolute_difference_in_changes_between_members_as_percent_of_their_mean_size": 20.3}, "B2GP-PLYP-D3(BJ) against ωB97M-V": {"on_each_member's_sign": {"agree": 10, "disagree": 0}, "on_each_pair's_order": {"agree": 45, "disagree": 0}, "mean_difference": 0.044, "mean_absolute_difference_as_percent_of_the_mean_size": 5.5, "mean_absolute_difference_in_changes_between_members_as_percent_of_their_mean_size": 9.0}, "CCSD(T) against ωB97M-V": {"on_each_member's_sign": {"agree": 10, "disagree": 0}, "on_each_pair's_order": {"agree": 45, "disagree": 0}, "mean_difference": 0.017, "mean_absolute_difference_as_percent_of_the_mean_size": 4.8, "mean_absolute_difference_in_changes_between_members_as_percent_of_their_mean_size": 7.5}}}, {"quantity": "the threshold at 0 K of dissociative ionisation, in eV", "methods_and_checks": ["A threshold is the least energy that an electron has to bring for the parts at rest, with no barrier or resonance calculated, and a negative one means that the step gives out energy. Single points in PySCF, in a triple-zeta basis with diffuse functions (quadruple zeta for CCSD(T)), on ωB97X-D3(BJ) structures, with a shared spin–orbit shift and, unless the value is vertical, zero-point energy. A member may never have been made. Each ion has the lowest form that any start reached. Other isomers weren't searched for, and may lie lower. The check that follows covers only the members that are marked as within it. On 16 measured thresholds of dissociative ionisation (of halomethanes, three hydrides and three carbonyls), ωB97M-V is off by a mean of 0.25 eV (2.1%), which passes the limit of 3% that was set beforehand, as do its trends."], "members": [{"member": "e⁻ + MgH(OEt) → MgH⁺ + OEt + 2 e⁻", "note": "OEt keeps 1 imaginary mode, of up to 64i cm⁻¹, which pushing the atoms that way didn't remove.", "ωB97M-V": 10.99, "PBE0-D3(BJ)": 10.9, "r²SCAN-D4": 10.94, "B2GP-PLYP-D3(BJ)": 11.14, "CCSD(T)": 11.19}, {"member": "e⁻ + ZnH(OEt) → ZnH⁺ + OEt + 2 e⁻", "note": "OEt keeps 1 imaginary mode, of up to 64i cm⁻¹, which pushing the atoms that way didn't remove.", "ωB97M-V": 11.47, "PBE0-D3(BJ)": 11.4, "r²SCAN-D4": 11.62, "B2GP-PLYP-D3(BJ)": 11.62, "CCSD(T)": 11.74}, {"member": "e⁻ + BH(OEt) → BH⁺ + OEt + 2 e⁻", "note": "OEt keeps 1 imaginary mode, of up to 64i cm⁻¹, which pushing the atoms that way didn't remove.", "ωB97M-V": 14.73, "PBE0-D3(BJ)": 14.78, "r²SCAN-D4": 14.73, "B2GP-PLYP-D3(BJ)": 14.72, "CCSD(T)": 14.77}, {"member": "e⁻ + AlH(OEt) → AlH⁺ + OEt + 2 e⁻", "note": "OEt keeps 1 imaginary mode, of up to 64i cm⁻¹, which pushing the atoms that way didn't remove.", "ωB97M-V": 11.41, "PBE0-D3(BJ)": 11.49, "r²SCAN-D4": 11.55, "B2GP-PLYP-D3(BJ)": 11.6, "CCSD(T)": 11.73}, {"member": "e⁻ + GaH(OEt) → GaH⁺ + OEt + 2 e⁻", "note": "OEt keeps 1 imaginary mode, of up to 64i cm⁻¹, which pushing the atoms that way didn't remove.", "ωB97M-V": 10.64, "PBE0-D3(BJ)": 10.6, "r²SCAN-D4": 10.73, "B2GP-PLYP-D3(BJ)": 10.77, "CCSD(T)": 10.85}, {"member": "e⁻ + InH(OEt) → InH⁺ + OEt + 2 e⁻", "note": "OEt keeps 1 imaginary mode, of up to 64i cm⁻¹, which pushing the atoms that way didn't remove.", "ωB97M-V": 9.78, "PBE0-D3(BJ)": 9.65, "r²SCAN-D4": 9.75, "B2GP-PLYP-D3(BJ)": 9.79, "CCSD(T)": 9.87}, {"member": "e⁻ + SiH(OEt) → SiH⁺ + OEt + 2 e⁻", "note": "OEt keeps 1 imaginary mode, of up to 64i cm⁻¹, which pushing the atoms that way didn't remove.", "ωB97M-V": 12.38, "PBE0-D3(BJ)": 12.48, "r²SCAN-D4": 12.59, "B2GP-PLYP-D3(BJ)": 12.51, "CCSD(T)": 12.6}, {"member": "e⁻ + SH(OEt) → SH⁺ + OEt + 2 e⁻", "note": "OEt keeps 1 imaginary mode, of up to 64i cm⁻¹, which pushing the atoms that way didn't remove.", "ωB97M-V": 12.92, "PBE0-D3(BJ)": 12.75, "r²SCAN-D4": 12.67, "B2GP-PLYP-D3(BJ)": 12.76, "CCSD(T)": 12.89}, {"member": "e⁻ + SeH(OEt) → SeH⁺ + OEt + 2 e⁻", "note": "OEt keeps 1 imaginary mode, of up to 64i cm⁻¹, which pushing the atoms that way didn't remove.", "ωB97M-V": 11.84, "PBE0-D3(BJ)": 11.79, "r²SCAN-D4": 11.78, "B2GP-PLYP-D3(BJ)": 11.85, "CCSD(T)": 11.95}, {"member": "e⁻ + TeH(OEt) → TeH⁺ + OEt + 2 e⁻", "note": "OEt keeps 1 imaginary mode, of up to 64i cm⁻¹, which pushing the atoms that way didn't remove.", "ωB97M-V": 10.99, "PBE0-D3(BJ)": 10.92, "r²SCAN-D4": 10.87, "B2GP-PLYP-D3(BJ)": 11.01, "CCSD(T)": 11.09}], "agreement": {"margin": 0.05, "all methods": {"on_each_member's_sign": {"agree": 10, "disagree": 0}, "on_each_pair's_order": {"agree": 43, "disagree": 1, "too_close_to_tell": 1}}, "PBE0-D3(BJ) against ωB97M-V": {"on_each_member's_sign": {"agree": 10, "disagree": 0}, "on_each_pair's_order": {"agree": 43, "disagree": 1, "too_close_to_tell": 1}, "mean_difference": -0.039, "mean_absolute_difference_as_percent_of_the_mean_size": 0.7, "mean_absolute_difference_in_changes_between_members_as_percent_of_their_mean_size": 6.7}, "r²SCAN-D4 against ωB97M-V": {"on_each_member's_sign": {"agree": 10, "disagree": 0}, "on_each_pair's_order": {"agree": 44, "disagree": 0, "too_close_to_tell": 1}, "mean_difference": 0.008, "mean_absolute_difference_as_percent_of_the_mean_size": 0.9, "mean_absolute_difference_in_changes_between_members_as_percent_of_their_mean_size": 10.7}, "B2GP-PLYP-D3(BJ) against ωB97M-V": {"on_each_member's_sign": {"agree": 10, "disagree": 0}, "on_each_pair's_order": {"agree": 43, "disagree": 0, "too_close_to_tell": 2}, "mean_difference": 0.062, "mean_absolute_difference_as_percent_of_the_mean_size": 0.8, "mean_absolute_difference_in_changes_between_members_as_percent_of_their_mean_size": 7.8}, "CCSD(T) against ωB97M-V": {"on_each_member's_sign": {"agree": 10, "disagree": 0}, "on_each_pair's_order": {"agree": 43, "disagree": 0, "too_close_to_tell": 2}, "mean_difference": 0.153, "mean_absolute_difference_as_percent_of_the_mean_size": 1.4, "mean_absolute_difference_in_changes_between_members_as_percent_of_their_mean_size": 8.3}}}, {"quantity": "the threshold at 0 K of dissociative attachment, with the electron on what remains, in eV", "methods_and_checks": ["A threshold is the least energy that an electron has to bring for the parts at rest, with no barrier or resonance calculated, and a negative one means that the step gives out energy. Single points in PySCF, in a triple-zeta basis with diffuse functions (quadruple zeta for CCSD(T)), on ωB97X-D3(BJ) structures, with a shared spin–orbit shift and, unless the value is vertical, zero-point energy. A member may never have been made. Each ion has the lowest form that any start reached. Other isomers weren't searched for, and may lie lower. Thresholds of attachment aren't checked against measurements."], "members": [{"member": "e⁻ + MgH(OEt) → MgH⁻ + OEt", "note": "OEt keeps 1 imaginary mode, of up to 64i cm⁻¹, which pushing the atoms that way didn't remove.", "ωB97M-V": 3.3, "PBE0-D3(BJ)": 3.05, "r²SCAN-D4": 3.14, "B2GP-PLYP-D3(BJ)": 3.46, "CCSD(T)": 3.41}, {"member": "e⁻ + ZnH(OEt) → ZnH⁻ + OEt", "note": "OEt keeps 1 imaginary mode, of up to 64i cm⁻¹, which pushing the atoms that way didn't remove.", "ωB97M-V": 2.83, "PBE0-D3(BJ)": 2.71, "r²SCAN-D4": 2.77, "B2GP-PLYP-D3(BJ)": 3.03, "CCSD(T)": 3.08}, {"member": "e⁻ + BH(OEt) → BH⁻ + OEt", "note": "OEt keeps 1 imaginary mode, of up to 64i cm⁻¹, which pushing the atoms that way didn't remove.", "ωB97M-V": 4.85, "PBE0-D3(BJ)": 4.87, "r²SCAN-D4": 4.84, "B2GP-PLYP-D3(BJ)": 5.06, "CCSD(T)": 4.89}, {"member": "e⁻ + AlH(OEt) → AlH⁻ + OEt", "note": "OEt keeps 1 imaginary mode, of up to 64i cm⁻¹, which pushing the atoms that way didn't remove.", "ωB97M-V": 3.16, "PBE0-D3(BJ)": 3.03, "r²SCAN-D4": 3.11, "B2GP-PLYP-D3(BJ)": 3.38, "CCSD(T)": 3.23}, {"member": "e⁻ + GaH(OEt) → GaH⁻ + OEt", "note": "OEt keeps 1 imaginary mode, of up to 64i cm⁻¹, which pushing the atoms that way didn't remove.", "ωB97M-V": 2.14, "PBE0-D3(BJ)": 2.03, "r²SCAN-D4": 2.08, "B2GP-PLYP-D3(BJ)": 2.35, "CCSD(T)": 2.24}, {"member": "e⁻ + InH(OEt) → InH⁻ + OEt", "note": "OEt keeps 1 imaginary mode, of up to 64i cm⁻¹, which pushing the atoms that way didn't remove.", "ωB97M-V": 1.49, "PBE0-D3(BJ)": 1.35, "r²SCAN-D4": 1.41, "B2GP-PLYP-D3(BJ)": 1.6, "CCSD(T)": 1.54}, {"member": "e⁻ + SiH(OEt) → SiH⁻ + OEt", "note": "OEt keeps 1 imaginary mode, of up to 64i cm⁻¹, which pushing the atoms that way didn't remove.", "ωB97M-V": 3.52, "PBE0-D3(BJ)": 3.06, "r²SCAN-D4": 2.92, "B2GP-PLYP-D3(BJ)": 3.5, "CCSD(T)": 3.44}, {"member": "e⁻ + SH(OEt) → SH⁻ + OEt", "note": "OEt keeps 1 imaginary mode, of up to 64i cm⁻¹, which pushing the atoms that way didn't remove.", "ωB97M-V": 0.26, "PBE0-D3(BJ)": 0.2, "r²SCAN-D4": 0.09, "B2GP-PLYP-D3(BJ)": 0.29, "CCSD(T)": 0.3}, {"member": "e⁻ + SeH(OEt) → SeH⁻ + OEt", "note": "OEt keeps 1 imaginary mode, of up to 64i cm⁻¹, which pushing the atoms that way didn't remove.", "ωB97M-V": -0.01, "PBE0-D3(BJ)": -0.08, "r²SCAN-D4": -0.16, "B2GP-PLYP-D3(BJ)": 0.07, "CCSD(T)": 0.08}, {"member": "e⁻ + TeH(OEt) → TeH⁻ + OEt", "note": "OEt keeps 1 imaginary mode, of up to 64i cm⁻¹, which pushing the atoms that way didn't remove.", "ωB97M-V": -0.05, "PBE0-D3(BJ)": -0.12, "r²SCAN-D4": -0.17, "B2GP-PLYP-D3(BJ)": 0.09, "CCSD(T)": 0.09}], "agreement": {"margin": 0.05, "all methods": {"on_each_member's_sign": {"agree": 8, "disagree": 2}, "on_each_pair's_order": {"agree": 41, "disagree": 2, "too_close_to_tell": 2}}, "PBE0-D3(BJ) against ωB97M-V": {"on_each_member's_sign": {"agree": 8, "disagree": 0, "too_close_to_tell": 2}, "on_each_pair's_order": {"agree": 41, "disagree": 0, "too_close_to_tell": 4}, "mean_difference": -0.139, "mean_absolute_difference_as_percent_of_the_mean_size": 6.6, "mean_absolute_difference_in_changes_between_members_as_percent_of_their_mean_size": 6.9}, "r²SCAN-D4 against ωB97M-V": {"on_each_member's_sign": {"agree": 8, "disagree": 0, "too_close_to_tell": 2}, "on_each_pair's_order": {"agree": 41, "disagree": 2, "too_close_to_tell": 2}, "mean_difference": -0.146, "mean_absolute_difference_as_percent_of_the_mean_size": 6.8, "mean_absolute_difference_in_changes_between_members_as_percent_of_their_mean_size": 7.8}, "B2GP-PLYP-D3(BJ) against ωB97M-V": {"on_each_member's_sign": {"agree": 8, "disagree": 0, "too_close_to_tell": 2}, "on_each_pair's_order": {"agree": 43, "disagree": 0, "too_close_to_tell": 2}, "mean_difference": 0.134, "mean_absolute_difference_as_percent_of_the_mean_size": 6.4, "mean_absolute_difference_in_changes_between_members_as_percent_of_their_mean_size": 4.9}, "CCSD(T) against ωB97M-V": {"on_each_member's_sign": {"agree": 8, "disagree": 0, "too_close_to_tell": 2}, "on_each_pair's_order": {"agree": 43, "disagree": 0, "too_close_to_tell": 2}, "mean_difference": 0.081, "mean_absolute_difference_as_percent_of_the_mean_size": 4.5, "mean_absolute_difference_in_changes_between_members_as_percent_of_their_mean_size": 4.7}}}]}